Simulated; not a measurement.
{"formula": "Fe2(SeO3)3", "space_group": "P6_3/m", "property": "relaxed structure and ground state", "method": {"name": "revPBE+D3", "program": "dft", "in_general": "The crystal is relaxed with density functional theory in a plane-wave PAW code, using revPBE+D3, with spin. That is revPBE, a GGA functional, with the D3(BJ) correction for dispersion forces. DFT starts from a learned potential's guess (PET-MAD or PET-OMat) where that lies near the starting structure, and from the starting structure too where the guess goes far. A few collinear magnetic orders are tried wherever a moment survives, and the relaxation keeps the starting symmetry unless such an order lowers it. All this is at 0 K, for perfectly ordered crystals, without zero-point energy, spin–orbit coupling or a Hubbard U."}, "caution": "Some of these results are doubtful; see the notes after them.", "structure": {"cell": {"a": 7.849, "c": 7.432}, "sites": [["Fe", "4f", "1/3", "2/3", 0.044], ["Se", "6h", 0.301, 0.0344, 0.25], ["O", "6h", 0.1133, 0.5225, 0.25], ["O", "12i", 0.1882, 0.7753, 0.5705]], "relaxed_in": "revPBE+D3", "starting_structure": "a measured one from the Crystallography Open Database", "before_relaxation": {"space_group": "P6_3/m", "cell": {"a": 7.872, "c": 7.326}, "sites": [["Fe", "4f", "1/3", "2/3", 0.0461], ["Se", "6h", 0.3037, 0.0338, 0.25], ["O", "6h", 0.1197, 0.5204, 0.25], ["O", "12i", 0.1794, 0.7627, 0.5707]]}}, "values": {"volume_Å3_per_atom": 14.16, "density_g_per_cm3": 4.13, "formation_energy_eV_per_atom": -0.878, "band_gap_eV": 1.2, "least_direct_gap_eV": 1.23, "magnetic_order": "antiferromagnetic", "net_spin_moment_μB_per_formula_unit": 0.0, "largest_atomic_spin_moment_μB": 3.66}, "measured": ["Measured at an unlisted temperature: a = 7.872 Å and c = 7.326 Å (Kovrugin et al., The Journal of Physical Chemistry C, 2016; COD 1542288). The relaxed volume is 0.8% larger. In the measured cell, the relaxed fractional coordinates put every atom within 0.09 Å of its measured place."], "notes_on_the_results": {"notes": ["Relaxed Fe₂(SeO₃)₃: space group P6_3/m, 28 atoms in the primitive cell, 14.16 Å³ per atom, 4.13 g/cm³", "Neighbours: Fe has 6 O (3 at 1.93 and 3 at 2.16 Å) [FeO₆ octahedron, uneven bonds, angles 75 to 102°]. Se has 3 O (2 at 1.72 and 1 at 1.75 Å) [SeO₃ trigonal pyramid]. O1 has 1 Se at 1.75 Å and 2 Fe at 2.16 Å. O2 has 1 Se at 1.72 Å and 1 Fe at 1.93 Å (Se–O–Fe 141°). The shortest Fe–Fe distance is 3.06 Å.", "Formation energy: −0.878 eV per atom, from ferromagnetic bcc Fe (space group Im-3m), trigonal Se (space group P3_121) and O₂ molecules.", "D3's coefficients for Fe aren't steady in this crystal. As its lengths go from 85% to 102%, their change moves D3's energy by 72 meV per atom, by the program s-dftd3. In our tests of HSE06+D3, crystals in which it moved by over 8 meV per atom typically came out 2% larger in volume than in r²SCAN+rVV10, and others 3% smaller. So this cell and its energy may be false.", "Magnetism: antiferromagnetic, with no net moment. Spins are opposed in all of the Fe–Fe pairs at 3.06 Å and in all at 4.37 Å. The spins form alternating (111) layers, 1.7 Å apart. The moments within atomic spheres, whose radii are about 0.4 of each atom's shortest bond and so grow with it, are Fe ±3.66, O2 ±0.10 μB.", "This is the lowest state found from 12 collinear starts. On the structure relaxed from parallel spins, rougher runs with fewer k-points give the states these energies in meV per Fe, by the share of Fe–Fe pairs that are opposed: this order (all at 3.05 Å, all at 4.36 Å and none at 4.58 Å), −68; all at 3.05 Å, all at 4.36 Å and 1/3 at 4.58 Å, −63; all at 3.05 Å, all at 4.36 Å and 2/3 at 4.58 Å, −59; none at 3.05 Å, all at 4.36 Å and half at 4.58 Å, −55; parallel, 0. With each relaxed and with the full k-points, this state lies 70 meV per Fe below parallel spins. The list leaves out further states, from −54 up.", "Band gap (revPBE+D3): 1.20 eV, indirect, from a point near k = (0.23, 0.15, 0.22) to Γ. The least direct gap is 1.23 eV, at a point near k = (0.15, 0.04, 0.17). Here k is in the reciprocal axes of the conventional cell."], "on_the_method": {"caveats": ["D3's coefficients for Fe aren't steady in this crystal. As its lengths go from 85% to 102%, their change moves D3's energy by 72 meV per atom, by the program s-dftd3. In our tests of HSE06+D3, crystals in which it moved by over 8 meV per atom typically came out 2% larger in volume than in r²SCAN+rVV10, and others 3% smaller. So this cell and its energy may be false.", "D3's coefficients change steeply with this crystal's size, which may have given it a false cell, energy, modulus or magnetic order."]}}, "run_times": {"this_calculation": ["The learned potential PET-OMat, first guess at the structure, which DFT may not use (28 atoms): 10 s on 4 vCPUs (AMD EPYC).", "revPBE+D3 single point, 5 runs (28 atoms): from 34 s (4×4×4 k-mesh, light settings) to 89 s (4×4×4 k-mesh, spin-polarised, light settings) on 4 vCPUs (Intel Xeon), summing to 5.1 min.", "revPBE+D3 single point, 11 runs (spin-polarised): from 13 s (28 atoms, 4×4×4 k-mesh, light settings) to 34 s (56 atoms, 32 k-points, light settings) on 16 vCPUs, summing to 4.3 min.", "revPBE+D3 relaxation, 4 runs (28 atoms): from 13 s (3×3×3 k-mesh, spin-polarised, 6 steps) to 22 s (4×4×4 k-mesh, spin-polarised, 8 steps) on 16 vCPUs, summing to 68 s.", "revPBE+D3 single point with band energies, 3 runs (28 atoms, 5×5×5 k-mesh, spin-polarised): from 22 s (bands at 42 k-points) to 53 s (bands at 85 k-points) on 16 vCPUs, summing to 1.8 min.", "s-dftd3, D3 dispersion energies at several volumes (28 atoms): 1 s on 4 vCPUs (Intel Xeon).", "Together these used 2.3 vCPU-hours."]}}